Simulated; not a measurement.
{"formula": "AgCuAl2Te4", "space_group": "I-4", "property": "relaxed structure and formation energy", "method": {"name": "r²SCAN+rVV10", "program": "our DFT code", "known_error": "On compounds with a large volume per atom in our tests, it missed measured formation enthalpies by 0.06 eV per atom and volumes by 1.7% on average. Its competing phases and elements may have used one too. Put on one zero, their energies agreed within 0.13 meV per atom in nine of ten, but about one magnetic run in fifty ended in another state."}, "notes": ["A learned potential took the relaxation's first steps, and DFT finished it. No distortion of lower symmetry was looked for, except any that an order of spins or orbitals brings, so the crystal may be unstable against one.", "The values with spin–orbit coupling rest on a further run, with no atom moved. All the others leave it out. In our tests on six compounds, our DFT code and VASP differed by 0.01 eV per atom on average in the coupling's effect on the formation energy.", "The hull is built from a list of measured and predicted phases of these elements, in the same method. Most of those were relaxed by a learned potential and then loosely by DFT, which in a few left the potential's cell as it was.", "In our tests the cohesive energies of 22 transition metals missed by 0.4 eV per atom on average, and a compound carries its elements' errors in proportion.", "A label such as Al1 counts that element's sites, in the structure's order.", "The formation energy is relative to fcc Ag, fcc Cu, fcc Al and trigonal Te.", "Our list of phases has no other structure of this formula, so none was compared.", "r²SCAN+rVV10 puts Cu's and Ag's filled d levels too high, so such a compound's gap is typically 0.6 to 1.1 eV too narrow, and can close.", "With spin–orbit coupling a gap in r²SCAN+rVV10 is usually too narrow, so it needn't be nearer the real one than the gap without."], "structure": {"cell": {"a": 6.16, "c": 12.05}, "sites": [["Ag", "2a", 0, 0, 0], ["Cu", "2c", 0, 0.5, 0.25], ["Al", "2b", 0, 0, 0.5], ["Al", "2d", 0, 0.5, 0.75], ["Te", "8g", 0.2372, 0.2445, 0.3692]], "relaxed_in": "r²SCAN+rVV10", "before_relaxation": {"source": "a calculated one from the Open Quantum Materials Database", "space_group": "I-4", "cell": {"a": 6.256, "c": 12.161}, "sites": [["Ag", "2a", 0, 0, 0], ["Cu", "2c", 0, 0.5, 0.25], ["Al", "2b", 0, 0, 0.5], ["Al", "2d", 0, 0.5, 0.75], ["Te", "8g", 0.2371, 0.2444, 0.3693]]}}, "values": {"formation_energy_eV_per_atom": -0.391, "energy_above_hull_meV_per_atom": 7, "cohesive_energy_eV_per_atom": 3.49, "band_gap_eV": 1.59, "gap_is_direct": true, "least_direct_gap_eV": 1.59, "density_g_per_cm3": 5.34, "volume_Å3_per_atom": 28.58, "magnetic_order": "none", "formation_energy_with_spin_orbit_eV_per_atom": -0.381, "band_gap_with_spin_orbit_eV": 1.45, "least_direct_gap_with_spin_orbit_eV": 1.45, "dimensions_of_bonding": 3, "is_polar": false, "nearest_neighbours_Å": {"Cu–Te": 2.58, "Al–Te": 2.62, "Ag–Te": 2.75}, "neighbours": {"Ag": "4 Te at 2.75 Å [AgTe₄ tetrahedron]", "Cu": "4 Te at 2.58 Å [CuTe₄ tetrahedron]", "Al1": "4 Te at 2.62 Å [AlTe₄ tetrahedron]", "Al2": "4 Te at 2.64 Å [AlTe₄ tetrahedron, angles 107 to 114°]", "Te": "1 Cu at 2.58 Å, 2 Al at 2.62 and 2.64 Å and 1 Ag at 2.75 Å"}, "lowest_mixture_of_other_formulas": [{"formula": "AgAlTe2", "space_group": "I-42d", "share_of_atoms": 0.5, "formation_energy_eV_per_atom": -0.398, "structure_is_from": "the Materials Project"}, {"formula": "CuAlTe2", "space_group": "I-42d", "share_of_atoms": 0.5, "formation_energy_eV_per_atom": -0.398, "structure_is_from": "the Materials Project"}], "energy_above_that_mixture_meV_per_atom": 7}, "notes_on_the_results": {"notes": ["Through its 4 Te, Ag shares corners with 4 Cu and 8 Al. Through its 4 Te, Cu shares corners with 4 Ag and 8 Al. Through its 4 Te, each Al shares corners with 4 Ag, 4 Cu and 4 Al (Al–Te–Al 110°).", "No moments survive from a start with parallel spins.", "The band gap is direct, at Γ."]}, "run_times": {"relaxation_and_ground_state": ["The learned potential PET-MAD, first guess at the structure, which DFT may not use (8 atoms): 10 s on 4 vCPUs (Intel Xeon).", "Our DFT code, r²SCAN+rVV10 single point, 3 runs (8 atoms): from 7 s (32 k-points) to 12 s (200 k-points) on 4 vCPUs (AMD EPYC), summing to 29 s.", "Our DFT code, r²SCAN+rVV10 relaxation (8 atoms, 36 k-points, 5 steps): 13 s on 4 vCPUs (AMD EPYC).", "Our DFT code, r²SCAN+rVV10 single point with band energies, 2 runs (8 atoms, 36 k-points): 11 s (bands at 18 k-points) and 23 s (bands at 62 k-points) on 4 vCPUs (AMD EPYC).", "Our DFT code, r²SCAN+rVV10+SOC single point with band energies, 2 runs (8 atoms, 32 k-points): 11 s (bands at 9 k-points) and 12 s (with a search for the band edges over many further k-points) on 16 vCPUs (AMD EPYC).", "Together these used 12 vCPU-minutes."]}}